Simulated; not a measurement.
{"formula": "ReRh2Pt2", "space_group": "I4/mmm", "property": "plasma frequency and Fermi velocity", "method": {"name": "r²SCAN", "program": "The DFT code and BoltzTraP2 26.3.1", "known_error": "In our tests on 28 metals, its plasma frequencies missed the measured ones by 13% in the median and were mostly too high, most of all in the magnets Fe and FeSn, at 1.7 and 2.6 times the measured."}, "notes": ["BoltzTraP2 interpolated the bands from 641 irreducible k-points. The sums over the Fermi surface are at 300 K, without spin–orbit coupling. The plasma frequency is Drude's, unscreened. All electrons are taken to have one mean free path λ, which isn't calculated. Correlations that make electrons heavier are left out."], "values": {"plasma_frequency_eV": 7.18, "rms_fermi_velocity_1e5_m_per_s": 5.51, "resistivity_times_mean_free_path_1e-16_ohm_m2": 5.79, "lowest_plasma_frequency_eV": 4.3, "highest_plasma_frequency_eV": 8.26, "resistivity_times_mean_free_path_along_best_axis_1e-16_ohm_m2": 4.4, "resistivity_times_mean_free_path_along_worst_axis_1e-16_ohm_m2": 15.7}, "structure": {"cell": {"a": 2.719, "c": 19.63}, "sites": [["Re", "2a", 0, 0, 0], ["Rh", "4e", 0, 0, 0.4062], ["Pt", "4e", 0, 0, 0.1975]], "relaxed_in": "r²SCAN", "starting_structure": "a calculated one from the Alexandria database"}, "ground_state": {"method": "r²SCAN", "program": "dft", "energy_above_hull_meV_per_atom": 18, "magnetic_order": "none"}, "notes_on_the_results": {"notes": ["The plasma frequency is 8.26 eV in the ab plane and 4.30 along c, with a root mean square of 7.18. On their own k-mesh, these sums have 0.95 states per eV and atom at the Fermi level.", "The resistivity times λ is 4.40 × 10⁻¹⁶ Ω m² in the ab plane and 15.7 along c, with a harmonic mean of 5.79."]}, "run_times": {"this_property": ["r²SCAN single point with band energies, 4 runs (5 atoms, 675 k-points): from 23 s (bands at 273 k-points) to 49 s (bands at 320 k-points) on 4 vCPUs (Intel Xeon), summing to 2.1 min.", "r²SCAN single point with band energies (5 atoms, 675 k-points, bands at 641 k-points): 6 s on 16 vCPUs (Intel Xeon).", "BoltzTraP2, band interpolation and Boltzmann transport, 3 runs (5 atoms, 10 bands): from 13 s (119 irreducible k-points) to 17 s (641 irreducible k-points) on 4 vCPUs (Intel Xeon), summing to 47 s.", "Together these used 13 vCPU-minutes."]}}